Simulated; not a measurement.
{"formula": "K2CeS3", "space_group": "C2/m", "property": "refractive index and optical absorption", "method": {"name": "r²SCAN+rVV10 by independent particles, moved to HSE06's gap, without excitons, local fields, phonons or spin–orbit coupling", "program": "dft", "known_error": "In our tests on 54 crystals with direct gaps over 1.2 eV, it missed the refractive index measured below the gap by 3% on average, while Abbe numbers were about a quarter too high, and absorption near the edge was often only half the measured."}, "notes": ["r²SCAN+rVV10 misplaces the f levels of Ce, so the transitions from or to them are unreliable.", "The onsets share the error of HSE06's gap. In our three tests on gaps that end in an empty f level, HSE06 without spin–orbit coupling lay 0 to 1.1 eV above the measured optical gap.", "The remaining notes are on the crystal's structure and ground state.", "r²SCAN leaves the 4f electron of trivalent Ce at the Fermi level, which can make an insulator a metal. A partly filled 4f shell has several states in r²SCAN, and a calculation can end in one that is up to 0.1 eV per atom above the lowest.", "The gap in r²SCAN+rVV10 is typically 20 to 30% too narrow, by our tests."], "caution": "Some of these results are doubtful; see the notes after them.", "structure": {"cell": {"a": 7.294, "b": 12.611, "c": 7.623, "beta": 108.77}, "sites": [["K", "2a", 0, 0, 0], ["K", "2d", 0, 0.5, 0.5], ["K", "4g", 0, 0.3452, 0], ["Ce", "4h", 0, 0.1677, 0.5], ["S", "4i", 0.1991, 0, 0.7067], ["S", "8j", 0.2426, 0.1862, 0.29]], "relaxed_in": "r²SCAN+rVV10", "starting_structure": "a calculated one from the Alexandria database"}, "values": {"refractive_index_at_long_wavelengths": 2.24, "electronic_permittivity": 5.04, "refractive_index_at_589_nm": 2.54, "refractive_index_at_589_nm_by_polarisation": {"perpendicular to the ab plane": 2.32, "along b": 2.63, "along a": 2.65}, "birefringence_at_long_wavelengths": 0.172, "birefringence_at_589_nm": 0.336, "abbe_number": null, "onset_of_direct_absorption_at_1_per_μm_eV": 2.53, "onset_above_band_gap_eV": 0.1, "onset_of_direct_absorption_at_10_per_μm_eV": 2.59, "direct_absorption_at_589_nm_per_μm": 0, "efficiency_of_an_ideal_solar_cell_0.5_μm_thick_by_direct_absorption_percent": 11.8}, "ground_state": {"method": "r²SCAN+rVV10", "program": "dft", "energy_above_hull_meV_per_atom": 0, "magnetic_order": "none"}, "notes_on_the_results": {"notes": ["Every transition is moved up by 0.91 eV, which makes the least direct gap 2.43 eV, as in HSE06. That is also its band gap.", "The transition across r²SCAN+rVV10's least direct gap, at Γ, is forbidden or nearly so: its Kane energy 2|p|²/m is under 0.01 eV. No transition at that point up to 3.0 eV higher has a mean Kane energy of 1 eV.", "The polarisations' onsets lie close together: their spread, from where one reaches 1 per μm to where all do, is 0.05 eV.", "Up to 9 eV, the mean ε₂, smoothed by 0.1 eV, has peaks of 5.6 at 2.8 eV, 3.8 at 4.6 eV, 3.9 at 6.9 eV and 5.3 at 8.3 eV.", "The mean index rises by 0.7926 from 656 to 486 nm, for an Abbe number of 1.9, which doesn't count, since the crystal absorbs at or near those wavelengths.", "Sunlight (AM1.5G) offers 7.1 mA/cm² above the band gap of 2.43 eV, of which a film 500 nm thick on a mirror, with no reflection at its front, absorbs 6.0. With only the radiative loss of a perfect absorber with that gap, a film's efficiency would be 11.8%.", "Spin–orbit coupling, which is left out, narrows the band gap by 0.08 eV, and may move the onsets by as much.", "The remaining notes are on the crystal's structure and ground state.", "Its Ce comes out tetravalent, with no moment, which is doubtful in a compound without N, O, F or Cl: in our tests Ce was trivalent in all 30 such compounds that had a gap and a measured structure, though most of their formulas ask for that. So the real crystal, if it exists, may have moments on Ce, and then a narrower gap or none, whatever the method's usual error."]}, "run_times": {"this_property": ["HSE06 single point with band energies (12 atoms, 30 k-points, bands at 4 k-points): 2.7 min on 16 vCPUs (AMD EPYC).", "r²SCAN+rVV10 single point with independent-particle optics (12 atoms, 60 k-points, 30-point k-mesh for the optics, 132 bands, k·p interpolation between the k-points): 40 s on 4 vCPUs (AMD EPYC).", "r²SCAN+rVV10 single point with independent-particle optics (12 atoms, 60 k-points, 1 k-point for the optics, 47 empty bands): 26 s on 4 vCPUs (AMD EPYC).", "Together these used 48 vCPU-minutes."]}}